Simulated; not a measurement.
{"formula": "Sc4CS2", "space_group": "Cmmm", "property": "plasma frequency and Fermi velocity", "method": {"name": "r²SCAN", "program": "The DFT code and BoltzTraP2 26.3.1", "known_error": "In our tests on 28 metals, its plasma frequencies missed the measured ones by 13% in the median and were mostly too high, most of all in the magnets Fe and FeSn, at 1.7 and 2.6 times the measured."}, "notes": ["BoltzTraP2 interpolated the bands from 275 irreducible k-points. The sums over the Fermi surface are at 300 K, without spin–orbit coupling. The plasma frequency is Drude's, unscreened. All electrons are taken to have one mean free path λ, which isn't calculated. Correlations that make electrons heavier are left out."], "structure": {"cell": {"a": 7.232, "b": 10.105, "c": 3.526}, "sites": [["Sc", "4g", 0.2847, 0, 0], ["Sc", "4j", 0, 0.2755, 0.5], ["C", "2c", 0.5, 0, 0.5], ["S", "4e", 0.25, 0.25, 0]], "relaxed_in": "r²SCAN", "starting_structure": "a calculated one from the Alexandria database"}, "values": {"plasma_frequency_eV": 3.37, "rms_fermi_velocity_1e5_m_per_s": 4.29, "resistivity_times_mean_free_path_1e-16_ohm_m2": 19.5, "lowest_plasma_frequency_eV": 2.61, "highest_plasma_frequency_eV": 4.3, "resistivity_times_mean_free_path_along_best_axis_1e-16_ohm_m2": 12.4, "resistivity_times_mean_free_path_along_worst_axis_1e-16_ohm_m2": 32.3}, "ground_state": {"method": "r²SCAN", "program": "dft", "energy_above_hull_meV_per_atom": 38, "magnetic_order": "none"}, "notes_on_the_results": {"notes": ["The plasma frequency is 4.30 eV along c, 2.94 along b and 2.61 along a, with a root mean square of 3.37. On their own k-mesh, these sums have 0.43 states per eV and atom at the Fermi level.", "The resistivity times λ is 12.4 × 10⁻¹⁶ Ω m² along c, 23.5 along b and 32.3 along a, with a harmonic mean of 19.5."]}, "run_times": {"this_property": ["r²SCAN single point with band energies (7 atoms, 336 k-points, bands at 112 k-points): 14 s on 4 vCPUs (AMD EPYC).", "r²SCAN single point with band energies, 2 runs (7 atoms, 336 k-points): 7 s (bands at 275 k-points) and 10 s (bands at 320 k-points) on 16 vCPUs (AMD EPYC).", "BoltzTraP2, band interpolation and Boltzmann transport, 2 runs (7 atoms, 4 bands): 2 s (112 irreducible k-points) and 3 s (275 irreducible k-points) on 4 vCPUs (AMD EPYC).", "Together these used 5.8 vCPU-minutes."]}}